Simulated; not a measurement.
{"formula": "CsNaN4", "space_group": "I4_1/amd", "property": "relaxed structure and formation energy", "method": {"name": "r²SCAN", "program": "dft", "known_error": "On compounds other than oxides and halides in our tests, it missed measured formation enthalpies by 0.06 eV per atom and volumes by 1.6% on average. Its competing phases and elements may have used any of our builds. Put on one zero, their energies agreed within 0.13 meV per atom in nine of ten, but about one magnetic run in fifty ended in another state."}, "notes": ["A learned potential took the relaxation's first steps, and DFT finished it. No distortion of lower symmetry was looked for, except any that an order of spins or orbitals brings, so the crystal may be unstable against one.", "The hull is built from a list of measured and predicted phases of these elements, in the same method. Most of those were relaxed by a learned potential and then loosely by DFT, which in a few left the potential's cell as it was.", "The states at the Fermi level are averaged over about 0.1 eV.", "The formation energy is relative to bcc Cs, bcc Na and N₂ molecules.", "Our list of phases has no other structure of this formula, so none was compared.", "r²SCAN can give a metal moments that are too large, or that the real one lacks, and can choose the wrong order."], "caution": "Some of these results are doubtful; see the notes after them.", "structure": {"origin_choice": 2, "cell": {"a": 6.166, "c": 12.078}, "sites": [["Cs", "4a", 0, 0.75, 0.125], ["Na", "4b", 0, 0.25, 0.375], ["N", "16h", 0, 0.1552, 0.6075]], "relaxed_in": "r²SCAN", "before_relaxation": {"source": "a calculated one from the Alexandria database", "space_group": "I4_1/amd", "origin_choice": 2, "cell": {"a": 6.213, "c": 12.519}, "sites": [["Cs", "4a", 0, 0.75, 0.125], ["Na", "4b", 0, 0.25, 0.375], ["N", "16h", 0, 0.1548, 0.611]]}}, "values": {"formation_energy_eV_per_atom": -0.144, "energy_above_hull_meV_per_atom": 42, "cohesive_energy_eV_per_atom": 3.63, "band_gap_eV": 0.0, "states_at_fermi_level_per_eV_per_atom": 0.33, "unenhanced_sommerfeld_coefficient_mJ_per_K2_per_mol_of_atoms": 0.77, "density_g_per_cm3": 3.07, "volume_Å3_per_atom": 19.13, "magnetic_order": "ferromagnetic", "kind_of_order_is_decided_in_this_method": false, "net_moment_μB_per_formula_unit": 1.63, "dimensions_of_bonding": 3, "is_polar": false, "nearest_neighbours_Å": {"N–N": 1.17, "Na–N": 2.51, "Cs–N": 3.14}, "neighbours": {"Cs": "12 N (8 at 3.14 and 4 at 3.28 Å)", "Na": "8 N (4 at 2.51 and 4 at 2.87 Å)", "N": "1 N at 1.17 Å, 2 Na at 2.51 and 2.87 Å and 3 Cs (2 at 3.14 and 1 at 3.28 Å)"}, "lowest_mixture_of_other_formulas": [{"formula": "CsN2", "space_group": "Immm", "share_of_atoms": 0.5, "formation_energy_eV_per_atom": -0.231, "structure_is_from": "our own calculations"}, {"formula": "NaN2", "space_group": "P4/mmm", "share_of_atoms": 0.5, "formation_energy_eV_per_atom": -0.142, "structure_is_from": "OQMD"}], "energy_above_that_mixture_meV_per_atom": 42}, "notes_on_the_results": {"notes": ["A rougher run with slight opposed spins ended close enough in energy to parallel spins that those may not be the lowest, so the kind of order isn't decided.", "Through its 8 N, Na shares edges with 4 Na. That count leaves out Cs."]}, "run_times": {"relaxation_and_ground_state": ["The learned potential PET-MAD, first guess at the structure, which DFT may not use (12 atoms): 18 s on 4 vCPUs (Intel Xeon).", "r²SCAN single point, 9 runs (12 atoms): from 7 s (36 k-points, spin-polarised) to 34 s (147 k-points, spin-polarised, light settings) on 4 vCPUs (Intel Xeon), summing to 2.8 min.", "r²SCAN single point, 3 runs (spin-polarised): from 5 s (12 atoms, 392 k-points) to 15 s (24 atoms, 64 k-points, light settings) on 16 vCPUs, summing to 27 s.", "r²SCAN relaxation, 2 runs (12 atoms, 200 k-points): 5 s (spin-polarised, 5 steps) and 12 s (6 steps) on 16 vCPUs.", "r²SCAN single point with band energies (12 atoms, 392 k-points, bands at 112 k-points, spin-polarised): 18 s on 16 vCPUs (Intel Xeon).", "Together these used 29 vCPU-minutes."]}}